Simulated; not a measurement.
{"formula": "C2H4CdCl2N4", "space_group": "P2_1/c", "property": "electric field gradients and quadrupole couplings", "method": {"name": "r²SCAN+rVV10", "program": "dft", "known_error": "In our tests on 74 crystals, 83 quadrupole couplings of various elements lay typically 10% from the measured ones, and within 25% four times in five, though small ones can be far off."}, "notes": ["The gradients are for atoms at rest. Vzz is the tensor's principal value of largest size. A coupling is the size of eQVzz/h, for the isotope's tabulated quadrupole moment Q (Stone, IAEA, INDC(NDS)-0833, 2021). A site's number counts its element's sites in the structure's order.", "Our tests had no ²H, and no ¹⁴N in a molecule. Where water or a CH₃, NH₃ or NH₄ group turns, a measured coupling is an average, and can be far smaller.", "The remaining notes are on the crystal's structure and ground state.", "The gap in r²SCAN+rVV10 is typically 20 to 30% too narrow, by our tests."], "structure": {"cell": {"a": 6.73, "b": 8.959, "c": 11.732, "beta": 116.37}, "sites": [["Cd", "4e", 0.2269, 0.0971, 0.4736], ["C", "4e", 0.222, 0.1806, 0.1919], ["C", "4e", 0.2489, 0.031, 0.0422], ["N", "4e", 0.215, 0.1681, 0.0803], ["N", "4e", 0.2266, 0.0174, 0.9247], ["N", "4e", 0.2241, 0.1994, 0.291], ["N", "4e", 0.299, 0.5881, 0.6168], ["H", "4e", 0.2002, 0.1073, 0.8674], ["H", "4e", 0.2549, 0.5822, 0.3936], ["H", "4e", 0.3113, 0.5843, 0.7062], ["H", "4e", 0.3127, 0.6897, 0.5832], ["Cl", "4e", 0.199, 0.5568, 0.1525], ["Cl", "4e", 0.3442, 0.6564, 0.9037]], "relaxed_in": "r²SCAN+rVV10", "starting_structure": "a measured one from the Crystallography Open Database"}, "values": {"sites": {"Cd": {"Vzz_1e21_V_per_m2": 3.45, "asymmetry": 0.64}, "C1": {"Vzz_1e21_V_per_m2": -3.12, "asymmetry": 0.23}, "C2": {"Vzz_1e21_V_per_m2": 2.42, "asymmetry": 0.33}, "N1": {"Vzz_1e21_V_per_m2": 7.46, "asymmetry": 0.45, "isotope": "14N", "quadrupole_coupling_size_MHz": 3.69, "highest_NQR_line_MHz": 3.18}, "N2": {"Vzz_1e21_V_per_m2": -7.52, "asymmetry": 0.36, "isotope": "14N", "quadrupole_coupling_size_MHz": 3.72, "highest_NQR_line_MHz": 3.12}, "N3": {"Vzz_1e21_V_per_m2": 2.96, "asymmetry": 0.7, "isotope": "14N", "quadrupole_coupling_size_MHz": 1.46, "highest_NQR_line_MHz": 1.35}, "N4": {"Vzz_1e21_V_per_m2": -7.87, "asymmetry": 0.34, "isotope": "14N", "quadrupole_coupling_size_MHz": 3.89, "highest_NQR_line_MHz": 3.25}, "H1": {"Vzz_1e21_V_per_m2": 3.36, "asymmetry": 0.19, "isotope": "2H", "quadrupole_coupling_size_MHz": 0.232, "highest_NQR_line_MHz": 0.185}, "H2": {"Vzz_1e21_V_per_m2": 3.44, "asymmetry": 0.17, "isotope": "2H", "quadrupole_coupling_size_MHz": 0.238, "highest_NQR_line_MHz": 0.188}, "H3": {"Vzz_1e21_V_per_m2": 3.36, "asymmetry": 0.19, "isotope": "2H", "quadrupole_coupling_size_MHz": 0.232, "highest_NQR_line_MHz": 0.185}, "H4": {"Vzz_1e21_V_per_m2": 3.46, "asymmetry": 0.18, "isotope": "2H", "quadrupole_coupling_size_MHz": 0.239, "highest_NQR_line_MHz": 0.19}, "Cl1": {"Vzz_1e21_V_per_m2": -7.59, "asymmetry": 0.5, "Vzz_axis": "towards a neighbouring H", "isotope": "35Cl", "quadrupole_coupling_size_MHz": 15.0, "highest_NQR_line_MHz": 7.8}, "Cl2": {"Vzz_1e21_V_per_m2": -4.78, "asymmetry": 0.23, "Vzz_axis": "towards a neighbouring H", "isotope": "35Cl", "quadrupole_coupling_size_MHz": 9.44, "highest_NQR_line_MHz": 4.76}}}, "ground_state": {"method": "r²SCAN+rVV10", "program": "dft", "energy_above_hull_meV_per_atom": 83, "magnetic_order": "none"}, "notes_on_the_results": {"notes": ["By Löwdin's projections, Cl1's p orbital along the axis of Vzz holds 1.96 electrons, and the two across it 1.87 each on average; Cl2's p orbital along the axis of Vzz holds 1.92 electrons, and the two across it 1.88 each on average. These counts move charge from anions to cations, so they compare only between sites with like neighbours, and to about 0.03 electron. In our tests an imbalance of under 0.2 electron followed the gradient poorly."]}, "run_times": {"this_property": ["r²SCAN+rVV10 single point with electric field gradients (52 atoms, 72 k-points): 23 s on 16 vCPUs (AMD EPYC).", "r²SCAN+rVV10 single point (52 atoms, 72 k-points): 45 s on 16 vCPUs (AMD EPYC).", "Together these used 18 vCPU-minutes."]}}